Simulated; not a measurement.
{"formula": "VW2Ir3", "space_group": "Pmmm", "property": "orbital make-up of the electronic states", "method": {"name": "r²SCAN, with Löwdin's projections of the states", "program": "our DFT code", "known_error": "In our tests on 61 crystals, our DFT code and VASP agreed within 0.05 eV on a centre and 1 point on a share nine times in ten, but another choice of orbitals often changes a share by 10 to 60% of itself, and typically moves a centre by 0.1 eV, or by 0.3 for an early metal's d and 0.7 for a metal's p."}, "notes": ["Our DFT code projects the states on free atoms' orbitals, made orthogonal by Löwdin's method, and our own script averages over energy, so counts and shares are approximate.", "A shell's centre is the mean energy of the middle 80% of its filled states, over all its element's atoms, and its marks are the means around their 10% and 90% points. Its count includes its share of the bonds, so a formally empty shell has one too.", "Energies are from the Fermi level, and states are counted down to −12 eV, or −17 for V 3d and W 5d. A shell may have gaps between its marks, so its centre is a mean and needn't be a level. Weight in a distant band can pull a mark far out, and the centre too.", "Densities of states are of both spins, and are converged to about 5%, except beside narrow peaks and in dips. Those at the Fermi level are averaged over about 0.1 eV, so beside a steep edge they take in its tail.", "The rest of the states lies in shells that aren't named, such as most elements' outer s, or in no orbital, as between the atoms. Most metals' empty p shells aren't projected on, so their neighbours' counts and shares take in part of that weight.", "These states are calculated without spin–orbit coupling, which would split Ir 5d and W 5d."], "values": {"filled_shells": {"V 3d": {"electrons_per_atom": 3.8, "centre_eV": -1.95, "lower_mark_eV": -5.2, "upper_mark_eV": -0.3}, "W 5d": {"electrons_per_atom": 4.9, "centre_eV": -3.26, "lower_mark_eV": -6.2, "upper_mark_eV": -0.7}, "Ir 5d": {"electrons_per_atom": 7.9, "centre_eV": -3.61, "lower_mark_eV": -6.0, "upper_mark_eV": -1.1}}, "states_at_the_fermi_level_per_eV_per_atom": 0.57, "mean_states_per_eV_per_atom_in_ranges_from_the_fermi_level": {"−1.5 to 0 eV": 0.96, "−0.3 to 0 eV": 0.72, "0 to 0.3 eV": 0.51, "0 to 1.5 eV": 0.71}, "shares_at_the_fermi_level_percent": {"W 5d": 32, "Ir 5d": 30, "V 3d": 29, "the rest": 9}, "states_at_the_fermi_level_per_eV_per_atom_of_its_element": {"V 3d": 0.99, "W 5d": 0.54, "Ir 5d": 0.34}}, "structure": {"cell": {"a": 2.754, "b": 3.842, "c": 8.225}, "sites": [["V", "1a", 0, 0, 0], ["W", "2q", 0, 0, 0.329], ["Ir", "1h", 0.5, 0.5, 0.5], ["Ir", "2t", 0.5, 0.5, 0.1634]], "relaxed_in": "r²SCAN", "starting_structure": "a calculated one from the Alexandria database"}, "ground_state": {"method": "r²SCAN", "program": "our DFT code", "energy_above_hull_meV_per_atom": 25, "magnetic_order": "none"}, "notes_on_the_results": {"notes": ["Within 1.5 eV of the Fermi level the density of states, per eV and atom and averaged over about 0.1 eV, is highest (1.12) at −1.45 eV. Within 1.5 eV of the Fermi level it is lowest (0.43) at +0.50 eV."]}, "run_times": {"this_property": ["Our DFT code, r²SCAN single point with density of states (6 atoms, 585 k-points, 3,264-point k-mesh for the density of states): 18 s on 16 vCPUs (AMD EPYC)."]}}